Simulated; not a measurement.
{"title": "Ga in place of Si, by its depth in Si(001)-2×1, strained by −1.5% in its plane", "sort": "surface segregation", "process": "epitaxy on Si from the vapour, or its doping, pretreatment or contamination", "equation": "Ga (deep) + Si (shallow) → Ga (shallow) + Si (deep)", "surface": "Si(001)-2×1, strained by −1.5% in its plane: rows of dimers, eight to a cell. It is clean.", "series": [{"series": "surface segregation, as the dopant changes (crystal: Si; face: (001)-2×1; cover: none; strain: strained by −1.5% in its plane)", "what_changes": "the dopant", "here": "Ga"}, {"series": "surface segregation, as the strain changes (dopant: Ga; crystal: Si; face: (001)-2×1; cover: none)", "what_changes": "the strain", "here": "strained by −1.5% in its plane"}, {"series": "surface segregation, as the cover changes (dopant: Ga; crystal: Si; face: (001)-2×1; strain: strained by −1.5% in its plane)", "what_changes": "the cover", "here": "none"}], "method": {"slab": "The slab has 14 atomic layers, and was built, before its strain, at the bulk's r²SCAN+rVV10 lattice constants. Its lowest two layers are held, as is the underside's ending of H. The top's reconstruction and cover were chosen, and weren't tested against others. The dopant was relaxed from the lattice's sites. No other form, such as an interstitial, was searched for. For this record DFT relaxed all but the 64 held atoms of the slab's 256 (GaSi₂₂₃H₃₂), in a periodic cell of 15.14 by 15.14 Å at 90° (2.29 nm²) that is 32.5 Å high.", "dft": "Plane-wave PAW DFT in our DFT code, with a cutoff of 510 eV (around which the plane waves fade out), the single k-point (0.25, 0.25), Gaussian smearing of 0.02 eV and a dipole correction. Structures were converged on r²SCAN+rVV10's own forces, to 0.03 eV/Å unless a doubt says otherwise, by our optimiser, in which a learned potential only chooses the next point. Each energy is then a single point with a search for lower electronic states, magnetic ones included. The values in HSE06-D3(BJ), rev-vdW-DF2 and RPBE are such single points on r²SCAN+rVV10's structures, and not those methods' own minima or saddles. RPBE has no dispersion term, so can put a state that dispersion binds, as it does a large adsorbed molecule, far too high.", "search": "Each slab was relaxed by DFT from the built lattice, with no search for rebuilt forms, so a lower form may exist.", "warnings": "The optimiser's points go through the program's interface for dynamics, which can warn of a trajectory's energy whenever the search jumps to an unrelated structure. A real change of electronic state at a given structure shows against its single point, and is then listed as a doubt."}, "known_errors": ["This sort of step missed our check against measurements. Against 6 measured segregation enthalpies on Si(001) and Ge(001), r²SCAN+rVV10 was off by 0.29 eV on average (53% of their mean size), and too low in 4. On the same structures the error was 0.30 eV (53%) in HSE06-D3(BJ), 0.26 eV (47%) in rev-vdW-DF2, 0.28 eV (51%) in RPBE. Of 9 differences over 0.3 eV between those cases, r²SCAN+rVV10 had the right sign in 8, and was off by 0.39 eV (72%) on average. The references are all one laboratory's, from growth that may not have reached equilibrium, and no compound was checked.", "On our structures, mostly of non-metals, VASP's single points repeated 133 of r²SCAN+rVV10's barriers to 0.008 eV on average (1% of their mean size), and 159 reaction energies to 0.012 eV (1%). A finer k-mesh moved such values by under 0.01 eV on average (under 1%), and by 0.17 eV at most.", "Segregation energies can depend more on the k-mesh than that average, where the dopant gives a carrier. A dopant can also give its carrier to the surface's own states, and its energy then needn't have levelled off by the deep reference's layer.", "Energies are electronic ones, extrapolated to no smearing, with no zero-point, thermal or entropy terms and no spin–orbit coupling. They hold for this slab and coverage, and the slab's size wasn't varied for this case."], "doubts": ["Some of these results are doubtful; see the notes after them."], "values": [{"quantity": "segregation energy to the top atomic layer", "definition": "The neutral slab's energy with the Ga atom there, less that with it in the ninth atomic layer, so it's negative where the shallower site is favoured. There is one Ga atom to 229 Å² of the face, so neither state is the dilute bulk's. A state whose carrier was spread out was also relaxed from the structure and moments of one in which it's trapped.", "eV": {"r²SCAN+rVV10": -1.16, "HSE06-D3(BJ)": -1.36, "rev-vdW-DF2": -0.96, "RPBE": -0.97}, "agreement": "The slab's 3 methods with dispersion agree on the sign, and span 0.40 eV, or 34% of r²SCAN+rVV10's value. RPBE, without dispersion, has the same sign as r²SCAN+rVV10."}, {"quantity": "segregation energy to the second atomic layer", "definition": "As for the value before, at this site.", "eV": {"r²SCAN+rVV10": -0.56, "HSE06-D3(BJ)": -0.71, "rev-vdW-DF2": -0.42, "RPBE": -0.42}, "agreement": "The slab's 3 methods with dispersion agree on the sign, and span 0.29 eV, or 52% of r²SCAN+rVV10's value. RPBE, without dispersion, has the same sign as r²SCAN+rVV10."}, {"quantity": "segregation energy to the third atomic layer (between the dimer rows)", "definition": "As for the value before, at this site.", "eV": {"r²SCAN+rVV10": -0.34, "HSE06-D3(BJ)": -0.52, "rev-vdW-DF2": -0.21, "RPBE": -0.18}, "agreement": "The slab's 3 methods with dispersion agree on the sign, and span 0.31 eV, or 91% of r²SCAN+rVV10's value. RPBE, without dispersion, has the same sign as r²SCAN+rVV10."}, {"quantity": "segregation energy to the third atomic layer (under a dimer row)", "definition": "As for the value before, at this site.", "eV": {"r²SCAN+rVV10": -0.59, "HSE06-D3(BJ)": -0.7, "rev-vdW-DF2": -0.43, "RPBE": -0.41}, "agreement": "The slab's 3 methods with dispersion agree on the sign, and span 0.27 eV, or 46% of r²SCAN+rVV10's value. RPBE, without dispersion, has the same sign as r²SCAN+rVV10."}, {"quantity": "segregation energy to the fourth atomic layer (between the dimer rows)", "definition": "As for the value before, at this site.", "eV": {"r²SCAN+rVV10": -0.19, "HSE06-D3(BJ)": -0.36, "rev-vdW-DF2": -0.08, "RPBE": -0.04}, "agreement": "The slab's 3 methods with dispersion agree on the sign, and span 0.28 eV, or 147% of r²SCAN+rVV10's value. RPBE, without dispersion, has the same sign as r²SCAN+rVV10."}, {"quantity": "segregation energy to the fourth atomic layer (under a dimer row)", "definition": "As for the value before, at this site.", "eV": {"r²SCAN+rVV10": -0.23, "HSE06-D3(BJ)": -0.27, "rev-vdW-DF2": -0.08, "RPBE": -0.08}, "agreement": "The slab's 3 methods with dispersion agree on the sign, and span 0.19 eV, or 83% of r²SCAN+rVV10's value. RPBE, without dispersion, has the same sign as r²SCAN+rVV10."}, {"quantity": "segregation energy to the sixth atomic layer", "definition": "As for the value before, at this site.", "eV": {"r²SCAN+rVV10": -0.03, "HSE06-D3(BJ)": -0.04, "rev-vdW-DF2": -0.02, "RPBE": -0.01}, "agreement": "The slab's 3 methods with dispersion agree on the sign, and span 0.02 eV."}], "notes": ["HSE06-D3(BJ)'s values are less sure, since the program warned of the state “Ga in the top atomic layer”, the state “Ga in the second atomic layer”, the state “Ga in the third atomic layer (between the dimer rows)”, the state “Ga in the third atomic layer (under a dimer row)”, the state “Ga in the fourth atomic layer (between the dimer rows)”, the state “Ga in the fourth atomic layer (under a dimer row)”, the state “Ga in the sixth atomic layer” and the state “Ga in the ninth atomic layer” (dispersion reference change, gap may close)."], "states": {"about": "All of these are r²SCAN+rVV10's, unless a key names another method. An atom's number is its place in the cell, and a bonded neighbour is any atom within about 1.3 times the sum of the covalent radii, which at a saddle can be a mere contact. Bader's charges are left out where their basins were doubtful, and on a slab with covalent bonds between like atoms, where their signs can mislead. Löwdin's are on another scale, and are too positive by the electrons that their orbitals miss, as their mean shows. Atoms' moments are Hirshfeld's. A slab's gap and edges are those of the whole thin slab at its k-points, surface states and underside included, so they aren't the material's own. Those points omit Γ, so they can overstate even the slab's gap, and serve only to compare states. The dipole is the whole cell's, and is positive where its positive end is on top.", "each": [{"state": "Ga in the top atomic layer", "formula": "GaSi₂₂₃H₃₂", "forms_relaxed_by_dft": 2, "bonded_neighbours_Å": {"Ga11": "Si27 2.36, Si23 2.36, Si12 2.38"}, "loewdin_charges_e": {"Ga11": 0.08, "mean of all atoms": 0.04}, "moments_muB": {"cell": 1.0, "Si12": 0.57}, "gap_eV": {"r²SCAN+rVV10": 0.63, "HSE06-D3(BJ)": 1.01}, "band_edges_from_the_vacuum_eV": {"r²SCAN+rVV10": {"highest_filled": -5.19, "lowest_empty": -4.56}, "HSE06-D3(BJ)": {"highest_filled": -5.35, "lowest_empty": -4.35}}, "dipole_e_Å": -0.2, "positions_Å": "Ga11 8.56 7.57 24.45; Si12 10.92 7.57 24.72; Si23 7.61 5.63 23.49; Si27 7.61 9.52 23.49"}, {"state": "Ga in the second atomic layer", "formula": "GaSi₂₂₃H₃₂", "forms_relaxed_by_dft": 4, "bonded_neighbours_Å": {"Ga23": "Si11 2.32, Si7 2.37, Si38 2.39, Si39 2.72"}, "loewdin_charges_e": {"Ga23": -0.1, "mean of all atoms": 0.04}, "moments_muB": {"cell": 1.0, "Si12": 0.5}, "gap_eV": {"r²SCAN+rVV10": 0.6, "HSE06-D3(BJ)": 0.93}, "band_edges_from_the_vacuum_eV": {"r²SCAN+rVV10": {"highest_filled": -5.24, "lowest_empty": -4.64}, "HSE06-D3(BJ)": {"highest_filled": -5.41, "lowest_empty": -4.48}}, "dipole_e_Å": -0.24, "positions_Å": "Si7 8.20 3.46 25.13; Si11 8.39 7.32 24.15; Ga23 7.39 5.26 23.82; Si38 5.63 5.60 22.24; Si39 9.45 5.90 22.17"}, {"state": "Ga in the third atomic layer (between the dimer rows)", "formula": "GaSi₂₂₃H₃₂", "forms_relaxed_by_dft": 2, "bonded_neighbours_Å": {"Ga38": "Si23 2.38, Si22 2.38, Si58 2.39, Si54 2.39"}, "loewdin_charges_e": {"Ga38": -0.25, "mean of all atoms": 0.04}, "moments_muB": {"cell": 1.0, "Si7": 0.46}, "gap_eV": {"r²SCAN+rVV10": 0.3, "HSE06-D3(BJ)": 0.59}, "band_edges_from_the_vacuum_eV": {"r²SCAN+rVV10": {"highest_filled": -5.17, "lowest_empty": -4.87}, "HSE06-D3(BJ)": {"highest_filled": -5.33, "lowest_empty": -4.74}}, "dipole_e_Å": -0.13, "positions_Å": "Si22 3.66 5.83 23.63; Si23 7.60 5.67 23.56; Ga38 5.61 5.69 22.26; Si54 5.64 3.79 20.82; Si58 5.70 7.59 20.82"}, {"state": "Ga in the third atomic layer (under a dimer row)", "formula": "GaSi₂₂₃H₃₂", "forms_relaxed_by_dft": 2, "bonded_neighbours_Å": {"Ga39": "Si55 2.37, Si59 2.44, Si23 2.52, Si24 2.52, Si8 2.86"}, "loewdin_charges_e": {"Ga39": -0.15, "mean of all atoms": 0.04}, "moments_muB": {"cell": 1.0, "Si7": 0.44}, "gap_eV": {"r²SCAN+rVV10": 0.57, "HSE06-D3(BJ)": 0.85}, "band_edges_from_the_vacuum_eV": {"r²SCAN+rVV10": {"highest_filled": -5.18, "lowest_empty": -4.61}, "HSE06-D3(BJ)": {"highest_filled": -5.3, "lowest_empty": -4.44}}, "dipole_e_Å": -0.2, "positions_Å": "Si8 10.59 3.95 24.22; Si23 7.47 5.67 23.68; Si24 11.42 5.97 23.68; Ga39 9.47 5.57 22.15; Si55 9.40 3.77 20.61; Si59 9.52 7.52 20.68"}, {"state": "Ga in the fourth atomic layer (between the dimer rows)", "formula": "GaSi₂₂₃H₃₂", "forms_relaxed_by_dft": 3, "bonded_neighbours_Å": {"Ga58": "Si75 2.37, Si42 2.38, Si38 2.39, Si74 2.39"}, "loewdin_charges_e": {"Ga58": -0.25, "mean of all atoms": 0.04}, "moments_muB": {"cell": 1.0, "Si15": 0.44}, "gap_eV": {"r²SCAN+rVV10": 0.23, "HSE06-D3(BJ)": 0.5}, "band_edges_from_the_vacuum_eV": {"r²SCAN+rVV10": {"highest_filled": -5.13, "lowest_empty": -4.9}, "HSE06-D3(BJ)": {"highest_filled": -5.28, "lowest_empty": -4.78}}, "dipole_e_Å": -0.06, "positions_Å": "Si38 5.68 5.65 22.30; Si42 5.63 9.47 22.26; Ga58 5.71 7.55 20.85; Si74 3.86 7.56 19.33; Si75 7.55 7.58 19.35"}, {"state": "Ga in the fourth atomic layer (under a dimer row)", "formula": "GaSi₂₂₃H₃₂", "forms_relaxed_by_dft": 2, "bonded_neighbours_Å": {"Ga59": "Si39 2.36, Si76 2.36, Si75 2.37, Si43 2.70"}, "loewdin_charges_e": {"Ga59": -0.16, "mean of all atoms": 0.04}, "moments_muB": {"cell": 1.0, "Si11": 0.46}, "gap_eV": {"r²SCAN+rVV10": 0.48, "HSE06-D3(BJ)": 0.75}, "band_edges_from_the_vacuum_eV": {"r²SCAN+rVV10": {"highest_filled": -5.07, "lowest_empty": -4.59}, "HSE06-D3(BJ)": {"highest_filled": -5.14, "lowest_empty": -4.39}}, "dipole_e_Å": -0.2, "positions_Å": "Si39 9.45 5.71 22.10; Si43 9.49 9.84 22.27; Ga59 9.50 7.63 20.73; Si75 7.52 7.63 19.40; Si76 11.46 7.63 19.40"}, {"state": "Ga in the sixth atomic layer", "formula": "GaSi₂₂₃H₃₂", "forms_relaxed_by_dft": 3, "bonded_neighbours_Å": {"Ga87": "Si71 2.36, Si102 2.36, Si103 2.37, Si75 2.37"}, "loewdin_charges_e": {"Ga87": -0.25, "mean of all atoms": 0.04}, "moments_muB": {"cell": 0.82}, "gap_eV": {"r²SCAN+rVV10": 0.04, "HSE06-D3(BJ)": 0.14}, "band_edges_from_the_vacuum_eV": {"HSE06-D3(BJ)": {"highest_filled": -5.39, "lowest_empty": -5.26}}, "dipole_e_Å": -0.26, "positions_Å": "Si71 7.48 3.77 19.38; Si75 7.52 7.59 19.38; Ga87 7.53 5.67 17.98; Si102 5.66 5.69 16.55; Si103 9.48 5.67 16.62"}, {"state": "Ga in the ninth atomic layer", "formula": "GaSi₂₂₃H₃₂", "forms_relaxed_by_dft": 3, "bonded_neighbours_Å": {"Ga139": "Si122 2.36, Si123 2.36, Si151 2.37, Si155 2.37"}, "loewdin_charges_e": {"Ga139": -0.25, "mean of all atoms": 0.04}, "moments_muB": {"cell": 0.67}, "gap_eV": {"r²SCAN+rVV10": 0.03, "HSE06-D3(BJ)": 0.13}, "band_edges_from_the_vacuum_eV": {"HSE06-D3(BJ)": {"highest_filled": -5.39, "lowest_empty": -5.27}}, "dipole_e_Å": -0.16, "positions_Å": "Si122 5.66 7.59 15.22; Si123 9.48 7.56 15.28; Ga139 7.59 7.57 13.86; Si151 7.59 5.67 12.46; Si155 7.57 9.47 12.46"}]}, "notes_on_the_results": {"doubts": ["In the deep reference the dopant's carrier is spread out, while with the dopant in some shallower sites it's trapped on one other atom. Those values include that trapping, which a hybrid tends to favour.", "As DFT relaxed the state “Ga in the second atomic layer”, Si11–Si39 formed.", "As DFT relaxed the state “Ga in the fourth atomic layer (between the dimer rows)”, Si15–Si43 and Si16–Si43 parted.", "As DFT relaxed the state “Ga in the fourth atomic layer (under a dimer row)”, Si15–Si43 formed.", "The slab is bonded otherwise in the state “Ga in the fourth atomic layer (under a dimer row)” than in “Ga in the ninth atomic layer” (Si15–Si43 formed), so the energy between them includes that rebuilding."]}, "run_times": ["a run of our DFT code that needed more memory, 19 runs (256 atoms): 479 to 2,533 s each on 16 vCPUs (AMD EPYC, Intel Xeon).", "r²SCAN+rVV10 relaxation in our DFT code, with the learned potential PET-MAD choosing the steps, 19 runs (256 atoms): 305 to 1,417 s each on 32 vCPUs (AMD EPYC, Intel Xeon).", "r²SCAN+rVV10 single point in our DFT code, with a search for lower electronic states, 21 runs (256 atoms): 291 to 1,219 s each on 16 vCPUs (AMD EPYC, Intel Xeon, Intel Xeon 6975P-C).", "r²SCAN+rVV10 relaxation in our DFT code, with the learned potential PET-MAD choosing the steps, 2 runs (256 atoms): 804 to 827 s each on 16 vCPUs (AMD EPYC).", "rev-vdW-DF2 single point in our DFT code, with a search for lower electronic states, 8 runs (256 atoms): 225 to 2,400 s each on 16 vCPUs (AMD EPYC, Intel Xeon).", "RPBE single point in our DFT code, with a search for lower electronic states, 8 runs (256 atoms): 172 to 1,411 s each on 16 vCPUs (AMD EPYC, Intel Xeon).", "HSE06-D3(BJ) single point in our DFT code, with a search for lower electronic states, 6 runs (256 atoms): 34 to 46 s each on one H100.", "HSE06-D3(BJ) single point in our DFT code, with a search for lower electronic states, 2 runs (256 atoms): 1,108 to 1,351 s each on 32 vCPUs (Intel Xeon)."]}